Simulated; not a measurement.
{"formula": "Sr2CuGaO3S", "space_group": "P4/nmm", "property": "Seebeck coefficient against doping and temperature", "of": {"carriers": "electrons"}, "method": {"name": "Boltzmann equation at a constant relaxation time, on HSE06's bands with spin–orbit coupling, as our own script fitted them to its levels and r²SCAN's", "program": "The DFT code and BoltzTraP2 26.3.1", "known_error": "In our only tests with gaps over 1 eV in r²SCAN, on three oxides and TiCoSb, whose gaps reach 2.2 eV, it fell short of all 14 measured coefficients, typically by a third. Our checks add no k-points between the lines that a note describes, so a value can occasionally be off by several times what they show, above all where many bands cross near an edge, as in a supercell."}, "notes": ["Each mass is that of one parabolic band with as many electrons and the same conductivity or Seebeck coefficient.", "The values without an axis are for grains of all orientations side by side.", "While one sign of carrier conducts, the coefficient depends on how the relaxation time changes with energy, and not on its length. The second set of values has scattering in proportion to the density of states, which in doped crystals missed measurements by more, nearly always falling short, and sometimes had the wrong sign.", "The highest power factor is sought among the dopings of 10¹⁷ to 10²¹ per cm³ that give the coefficient the carriers' own sign, and leave the Fermi level within 0.5 eV of the gap.", "Doping only moves the Fermi level in the static crystal's bands, which is crude at 10²¹ per cm³. Phonon drag and polarons are left out, and whether the crystal can be so doped or so heated isn't calculated.", "The remaining notes are on the crystal's structure and ground state.", "r²SCAN puts Cu's and Ag's filled d levels too high, so such a compound's gap is typically 0.8 to 1.5 eV too narrow, and can close."], "caution": "Some of these results are doubtful; see the notes after them.", "values": {"net_doping_per_cm3": [1e+18, 1e+19, 1e+20, 1e+21], "seebeck_coefficient_microvolt_per_K": {"300 K": [-346, -163, -45, null], "600 K": [-437, -244, -85, null], "900 K": [-489, -294, -118, null]}, "seebeck_coefficient_with_scattering_by_density_of_states_microvolt_per_K": {"300 K": [-298, -120, -26, null], "600 K": [-385, -194, -58, null], "900 K": [-438, -245, -85, null]}, "seebeck_coefficient_by_axis_microvolt_per_K": {"a": {"300 K": [-349, -166, -51, null], "600 K": [-444, -251, -93, null], "900 K": [-498, -303, -127, null]}, "c": {"300 K": [-340, -154, -8, null], "600 K": [-412, -216, -31, null], "900 K": [-446, -248, -56, null]}}, "conductivity_over_relaxation_time_1e18_per_ohm_m_s": {"300 K": [0.087, 0.85, 7.1, null], "600 K": [0.081, 0.79, 6.8, null], "900 K": [0.075, 0.74, 6.5, null]}, "conductivity_over_relaxation_time_by_axis_1e18_per_ohm_m_s": {"a": {"300 K": [0.1, 0.98, 9.0, null], "600 K": [0.096, 0.95, 8.8, null], "900 K": [0.092, 0.91, 8.6, null]}, "c": {"300 K": [0.061, 0.58, 3.2, null], "600 K": [0.051, 0.48, 2.7, null], "900 K": [0.04, 0.38, 2.3, null]}}, "fermi_level_above_the_conduction_band_bottom_eV": {"300 K": [-0.04, 0.04, 0.22, null], "600 K": [-0.13, 0.0, 0.21, null], "900 K": [-0.25, -0.07, 0.19, null]}, "conductivity_mass_in_electron_masses": {"300 K": [0.32, 0.33, 0.4, null], "600 K": [0.35, 0.36, 0.41, null], "900 K": [0.38, 0.38, 0.43, null]}, "seebeck_mass_in_electron_masses": {"300 K": [0.32, 0.32, 0.32, null], "600 K": [0.32, 0.32, 0.32, null], "900 K": [0.32, 0.32, 0.32, null]}, "highest_power_factor_over_relaxation_time_1e10_W_per_m_K2_s": {"300 K": 2.3, "600 K": 5.9, "900 K": 9.7}, "doping_at_that_power_factor_per_cm3": {"300 K": 2e+19, "600 K": 4e+19, "900 K": 6e+19}, "seebeck_coefficient_at_that_power_factor_microvolt_per_K": {"300 K": -132, "600 K": -149, "900 K": -155}, "gap_of_these_bands_eV": 2.05}, "structure": {"origin_choice": 2, "cell": {"a": 3.858, "c": 15.749}, "sites": [["Sr", "2c", 0.25, 0.25, 0.1843], ["Sr", "2c", 0.25, 0.25, 0.4133], ["Cu", "2a", 0.75, 0.25, 0], ["Ga", "2c", 0.25, 0.25, 0.6884], ["O", "2c", 0.25, 0.25, 0.5693], ["O", "4f", 0.75, 0.25, 0.2884], ["S", "2c", 0.25, 0.25, 0.9099]], "relaxed_in": "r²SCAN", "starting_structure": "a calculated one from the Materials Project"}, "ground_state": {"method": "r²SCAN", "program": "dft", "energy_above_hull_meV_per_atom": 15, "magnetic_order": "none"}, "notes_on_the_results": {"notes": ["The bands are r²SCAN's, corrected by a fit to HSE06's own levels at 36 k-points. Near the edges the fit misses a point that is left out of it by about 2 meV, on average.", "The bands have a gap of 2.05 eV, against a gap of 1.18 eV in r²SCAN with spin–orbit coupling.", "The sums count the calculated bands' states within 1.2 eV of the band edges, with BoltzTraP2's limit on the Fermi function's argument (fd._FD_XMAX) set to 60. For the second set, our script finds the mean squared velocity at each energy in bins of 0.005 meV, on up to eight randomly shifted k-meshes.", "BoltzTraP2 interpolated the bands from 325 k-points that symmetry leaves distinct, and misses further points near the edges by about 1 meV. The crystal's lattice planes lie up to 15.7 Å apart, so each k-point near a band edge was put on a line of 16 across the zone, at right angles to those planes. As a check, the sums were repeated with lines of half as many, and with a Fourier series that is smoother from one line to the next, each time with other random shifts. That changes the given tables of Seebeck coefficients and conductivities by 1% or less, with a coefficient's size taken as at least 86 μV/K and at most 500.", "A null Seebeck coefficient at one doping is where the Fermi level would lie over 0.5 eV beyond the gap, which wasn't calculated."]}, "run_times": {"this_property": ["r²SCAN+SOC single point with band energies, 9 runs (16 atoms, 36 k-points): from 13 s (bands at 6 k-points) to 1.9 min (bands at 74 k-points) on 16 vCPUs, summing to 7.0 min.", "Gaussian-process model of a hybrid's correction to the bands, 3 runs: 2 s each on 4 vCPUs (AMD EPYC), summing to 6 s.", "HSE06+SOC single point with band energies, 2 runs (16 atoms, 18 k-points, light settings): 2.6 min (bands at 12 k-points) and 2.9 min (bands at 18 k-points) on 16 vCPUs (AMD EPYC).", "BoltzTraP2, band interpolation and Boltzmann transport, 3 runs (16 atoms, 6 bands): from 10 s (179 irreducible k-points) to 16 s (325 irreducible k-points) on 4 vCPUs (AMD EPYC), summing to 40 s.", "Together these used 3.4 vCPU-hours."]}}